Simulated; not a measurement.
{"formula": "Ni14RhCu", "space_group": "Amm2", "property": "plasma frequency and Fermi velocity", "method": {"name": "r²SCAN", "program": "The DFT code and BoltzTraP2 26.3.1", "known_error": "In our tests on 28 metals, its plasma frequencies missed the measured ones by 13% in the median and were mostly too high, most of all in the magnets Fe and FeSn, at 1.7 and 2.6 times the measured."}, "notes": ["BoltzTraP2 interpolated the bands from 10872 irreducible k-points. The sums over the Fermi surface are at 300 K, without spin–orbit coupling. The plasma frequency is Drude's, unscreened. All electrons are taken to have one mean free path λ, which isn't calculated. Correlations that make electrons heavier are left out.", "These are the figures of the magnetic order that is given, and can change much with that order.", "The remaining notes are on the crystal's structure and ground state.", "r²SCAN can give a metal moments that are too large, or that the real one lacks, and can choose the wrong order."], "values": {"plasma_frequency_eV": 4.98, "rms_fermi_velocity_1e5_m_per_s": 2.89, "resistivity_times_mean_free_path_1e-16_ohm_m2": 8.31, "lowest_plasma_frequency_eV": 4.57, "highest_plasma_frequency_eV": 5.18, "resistivity_times_mean_free_path_along_best_axis_1e-16_ohm_m2": 7.55, "resistivity_times_mean_free_path_along_worst_axis_1e-16_ohm_m2": 10.2, "spin_polarisation_of_current_percent": 56}, "structure": {"cell": {"a": 8.123, "b": 4.965, "c": 8.616}, "sites": [["Ni", "2a", 0, 0, 0], ["Ni", "2a", 0, 0, 0.5005], ["Ni", "4c", 0.2472, 0, 0.1651], ["Ni", "4c", 0.2484, 0, 0.666], ["Ni", "4d", 0, 0.2505, 0.7492], ["Ni", "4e", 0.5, 0.2483, 0.082], ["Ni", "8f", 0.2454, 0.2485, 0.9172], ["Rh", "2b", 0.5, 0, 0.3323], ["Cu", "2b", 0.5, 0, 0.8325]], "relaxed_in": "r²SCAN", "starting_structure": "a calculated one from the Alexandria database"}, "ground_state": {"method": "r²SCAN", "program": "dft", "energy_above_hull_meV_per_atom": 35, "magnetic_order": "ferromagnetic"}, "notes_on_the_results": {"notes": ["The plasma frequency is 5.18 eV along b, 5.16 along c and 4.57 along a, with a root mean square of 4.98.", "The resistivity times λ is 7.55 × 10⁻¹⁶ Ω m² along b, 7.64 along c and 10.2 along a, with a harmonic mean of 8.31.", "The mean plasma frequency is 4.40 eV for the majority spin and 2.33 eV for the minority spin, which add in squares. In these sums the two spins have 0.15 and 1.08 states per eV and atom, with root-mean-square velocities of 7.28 and 1.44 × 10⁵ m/s. With one relaxation time, the current's spin polarisation is 56%, in favour of the majority spin."]}, "run_times": {"this_property": ["r²SCAN single point with band energies, 81 runs (16 atoms, 1,296 k-points, spin-polarised): from 79 s (bands at 90 k-points) to 7.5 min (bands at 247 k-points) on 16 vCPUs, summing to 4.4 h.", "BoltzTraP2, band interpolation and Boltzmann transport, 4 runs (16 atoms, 35 bands): from 29 s (90 irreducible k-points) to 57 s (1,379 irreducible k-points) on 4 vCPUs (Intel Xeon), summing to 2.6 min.", "BoltzTraP2, band interpolation and Boltzmann transport, 2 runs (16 atoms, 35 bands): 78 s (3,985 irreducible k-points) and 9.7 min (10,872 irreducible k-points) on 32 vCPUs (AMD EPYC).", "Together these used 77 vCPU-hours."]}}